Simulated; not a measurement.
{"formula": "Sc3AlO6", "space_group": "Cmc2_1", "property": "Raman spectrum", "method": {"name": "harmonic modes at Γ, from force constants, Born charges and Raman tensors by perturbation theory in r²SCAN, with Placzek's formula for a powder's areas at 532 nm and 300 K, off resonance", "program": "The DFT code, with our own scripts for the modes, their symmetries and their areas", "known_error": "In our tests on 40 insulators, half of 110 measured Raman lines were met within 1.4%, and nine in ten within 7%; the line of largest area was the one that is measured strongest in 8 of 10 crystals (whose spectra we took from memory), and no efficiency was set against a measured one."}, "notes": ["Strongest means of largest area. Widths aren't calculated, and a narrow line may stand taller.", "Only a few kinds of bond are examined in naming a mode's motion, so it may also stretch others.", "Stability away from Γ wasn't calculated.", "The remaining notes are on the crystal's structure and ground state.", "The gap in r²SCAN is typically 20 to 30% too narrow, by our tests."], "caution": "Some of these results are doubtful; see the notes after them.", "structure": {"cell": {"a": 8.264, "b": 10.385, "c": 5.065}, "sites": [["Sc", "4a", 0, 0.1003, 0], ["Sc", "8b", 0.192, 0.3962, 0.0557], ["Al", "4a", 0, 0.3023, 0.585], ["O", "4a", 0, 0.2861, 0.2408], ["O", "4a", 0, 0.4574, 0.7288], ["O", "8b", 0.1595, 0.2305, 0.7631], ["O", "8b", 0.1618, 0.0227, 0.2779]], "relaxed_in": "r²SCAN", "starting_structure": "a calculated one from the Alexandria database"}, "values": {"lines_allowed_by_symmetry": 57, "strongest_line_cm-1": 373, "strongest_line_percent_of_area": 10, "strongest_line_efficiency_1e-9_per_cm_per_sr": 33, "total_efficiency_1e-9_per_cm_per_sr": 330, "lines": [{"frequency_cm-1": 129, "symmetry": "A2", "area_percent_of_strongest": "<1", "kinetic_energy_and_motion": "Sc 54%, O 31%"}, {"frequency_cm-1": 167, "symmetry": "B1", "area_percent_of_strongest": 18, "kinetic_energy_and_motion": "Sc 78%, O 20%"}, {"frequency_cm-1": 168, "symmetry": "A1", "area_percent_of_strongest": 79, "kinetic_energy_and_motion": "O 76%, Sc 21%; stretches Sc–O"}, {"frequency_cm-1": 177, "symmetry": "A2", "area_percent_of_strongest": 25, "kinetic_energy_and_motion": "O 52%, Sc 47%; stretches Sc–O"}, {"frequency_cm-1": 195, "symmetry": "A1", "area_percent_of_strongest": 48, "kinetic_energy_and_motion": "Sc 43%, O 40%, Al 17%"}, {"frequency_cm-1": 198, "symmetry": "B1", "area_percent_of_strongest": 14, "kinetic_energy_and_motion": "Sc 76%, O 21%"}, {"frequency_cm-1": 202, "symmetry": "B2", "area_percent_of_strongest": 17, "kinetic_energy_and_motion": "Sc 84%"}, {"frequency_cm-1": 212, "symmetry": "A2", "area_percent_of_strongest": 7, "kinetic_energy_and_motion": "Sc 70%, O 27%"}, {"frequency_cm-1": 231, "symmetry": "A1", "area_percent_of_strongest": 54, "kinetic_energy_and_motion": "Sc 65%, O 22%"}, {"frequency_cm-1": 235, "symmetry": "A1", "area_percent_of_strongest": 12, "kinetic_energy_and_motion": "Sc 86%"}, {"frequency_cm-1": 236, "symmetry": "A2", "area_percent_of_strongest": 12, "kinetic_energy_and_motion": "Sc 74%"}, {"frequency_cm-1": 241, "symmetry": "B2", "area_percent_of_strongest": 6, "kinetic_energy_and_motion": "Sc 81%"}, {"frequency_cm-1": 252, "symmetry": "B1", "area_percent_of_strongest": 15, "kinetic_energy_and_motion": "O 62%, Sc 26%"}, {"frequency_cm-1": 255, "symmetry": "B2", "area_percent_of_strongest": 9, "kinetic_energy_and_motion": "O 43%, Al 29%, Sc 28%; shifts AlO₄ groups"}, {"frequency_cm-1": 258, "symmetry": "B1", "area_percent_of_strongest": 6, "kinetic_energy_and_motion": "O 63%, Sc 29%; stretches Sc–O"}, {"frequency_cm-1": 268, "symmetry": "A2", "area_percent_of_strongest": "<1", "kinetic_energy_and_motion": "Sc 46%, O 43%"}, {"frequency_cm-1": 290, "symmetry": "B2", "area_percent_of_strongest": 3, "kinetic_energy_and_motion": "Sc 54%, O 33%; stretches Sc–O"}, {"frequency_cm-1": 296, "symmetry": "A2", "area_percent_of_strongest": 27, "kinetic_energy_and_motion": "O 52%, Sc 46%"}, {"frequency_cm-1": 299, "symmetry": "A1", "area_percent_of_strongest": 29, "kinetic_energy_and_motion": "O 75%"}, {"frequency_cm-1": 323, "symmetry": "A1", "area_percent_of_strongest": 10, "kinetic_energy_and_motion": "O 52%, Sc 44%"}, {"frequency_cm-1": 326, "symmetry": "B1", "area_percent_of_strongest": 4, "kinetic_energy_and_motion": "O 87%; stretches Sc–O"}, {"frequency_cm-1": 332, "symmetry": "B2", "area_percent_of_strongest": 3, "kinetic_energy_and_motion": "Sc 83%"}, {"frequency_cm-1": 351, "symmetry": "A2", "area_percent_of_strongest": 17, "kinetic_energy_and_motion": "O 73%, Sc 26%; stretches Sc–O"}, {"frequency_cm-1": 361, "symmetry": "A1", "area_percent_of_strongest": 18, "kinetic_energy_and_motion": "O 50%, Sc 43%; stretches Sc–O"}, {"frequency_cm-1": 368, "symmetry": "B2", "area_percent_of_strongest": 29, "kinetic_energy_and_motion": "O 75%"}, {"frequency_cm-1": 373, "symmetry": "B1", "area_percent_of_strongest": 100, "kinetic_energy_and_motion": "O 88%"}, {"frequency_cm-1": 379, "symmetry": "A2", "area_percent_of_strongest": 32, "kinetic_energy_and_motion": "O 85%; stretches Sc–O"}, {"frequency_cm-1": 383, "symmetry": "A1", "area_percent_of_strongest": 39, "kinetic_energy_and_motion": "O 73%, Sc 20%; stretches Sc–O"}, {"frequency_cm-1": 397, "symmetry": "B2", "area_percent_of_strongest": 5, "kinetic_energy_and_motion": "O 60%, Sc 34%; stretches Sc–O"}, {"frequency_cm-1": 399, "symmetry": "B1", "area_percent_of_strongest": 1, "kinetic_energy_and_motion": "Sc 55%, O 34%"}, {"frequency_cm-1": 406, "symmetry": "B1", "area_percent_of_strongest": 4, "kinetic_energy_and_motion": "O 66%, Sc 26%; bends AlO₄ groups"}, {"frequency_cm-1": 408, "symmetry": "A1", "area_percent_of_strongest": 8, "kinetic_energy_and_motion": "O 52%, Sc 43%; stretches Sc–O"}, {"frequency_cm-1": 411, "symmetry": "A2", "area_percent_of_strongest": "<1", "kinetic_energy_and_motion": "O 89%; stretches Sc–O"}, {"frequency_cm-1": 421, "symmetry": "B2", "area_percent_of_strongest": 23, "kinetic_energy_and_motion": "O 90%; stretches Sc–O"}, {"frequency_cm-1": 432, "symmetry": "B2", "area_percent_of_strongest": 12, "kinetic_energy_and_motion": "O 59%, Sc 32%; stretches Sc–O"}, {"frequency_cm-1": 435, "symmetry": "B1", "area_percent_of_strongest": 8, "kinetic_energy_and_motion": "O 86%; turns AlO₄ groups"}, {"frequency_cm-1": 440, "symmetry": "A1", "area_percent_of_strongest": 9, "kinetic_energy_and_motion": "O 53%, Sc 38%"}, {"frequency_cm-1": 440, "symmetry": "A2", "area_percent_of_strongest": 7, "kinetic_energy_and_motion": "O 90%"}, {"frequency_cm-1": 460, "symmetry": "B1", "area_percent_of_strongest": 46, "kinetic_energy_and_motion": "O 84%; stretches Sc–O"}, {"frequency_cm-1": 467, "symmetry": "A1", "area_percent_of_strongest": 57, "kinetic_energy_and_motion": "O 91%"}, {"frequency_cm-1": 470, "symmetry": "B2", "area_percent_of_strongest": 58, "kinetic_energy_and_motion": "O 93%; stretches Sc–O"}, {"frequency_cm-1": 501, "symmetry": "A2", "area_percent_of_strongest": 8, "kinetic_energy_and_motion": "O 85%; bends AlO₄ groups"}, {"frequency_cm-1": 508, "symmetry": "A1", "area_percent_of_strongest": 20, "kinetic_energy_and_motion": "O 65%, Al 29%; bends AlO₄ groups"}, {"frequency_cm-1": 559, "symmetry": "B2", "area_percent_of_strongest": 5, "kinetic_energy_and_motion": "O 72%, Sc 16%; bends AlO₄ groups"}, {"frequency_cm-1": 573, "symmetry": "B1", "area_percent_of_strongest": 2, "kinetic_energy_and_motion": "O 76%, Al 17%; stretches Sc–O"}, {"frequency_cm-1": 579, "symmetry": "B2", "area_percent_of_strongest": 2, "kinetic_energy_and_motion": "O 87%; stretches Sc–O"}, {"frequency_cm-1": 630, "symmetry": "A1", "area_percent_of_strongest": 11, "kinetic_energy_and_motion": "O 88%; stretches Sc–O"}, {"frequency_cm-1": 638, "symmetry": "A2", "area_percent_of_strongest": 57, "kinetic_energy_and_motion": "O 97%; stretches Sc–O"}, {"frequency_cm-1": 675, "symmetry": "B2", "area_percent_of_strongest": 4, "kinetic_energy_and_motion": "O 91%; stretches Sc–O"}, {"frequency_cm-1": 692, "symmetry": "A1", "area_percent_of_strongest": 9, "kinetic_energy_and_motion": "O 93%; stretches Al–O"}, {"frequency_cm-1": 706, "symmetry": "B2", "area_percent_of_strongest": "<1", "kinetic_energy_and_motion": "O 89%; stretches Al–O"}, {"frequency_cm-1": 712, "symmetry": "B1", "area_percent_of_strongest": 5, "kinetic_energy_and_motion": "O 75%, Al 24%; stretches Al–O antisymmetrically"}, {"frequency_cm-1": 716, "symmetry": "B2", "area_percent_of_strongest": 7, "kinetic_energy_and_motion": "O 68%, Al 31%; stretches Al–O antisymmetrically"}, {"frequency_cm-1": 738, "symmetry": "A1", "area_percent_of_strongest": 2, "kinetic_energy_and_motion": "O 59%, Al 38%; stretches Al–O antisymmetrically"}, {"frequency_cm-1": 745, "symmetry": "A2", "area_percent_of_strongest": 5, "kinetic_energy_and_motion": "O 65%, Al 34%; stretches Al–O antisymmetrically"}, {"frequency_cm-1": 777, "symmetry": "A1", "area_percent_of_strongest": 2, "kinetic_energy_and_motion": "O 63%, Al 36%; stretches Al–O antisymmetrically"}, {"frequency_cm-1": 801, "symmetry": "B2", "area_percent_of_strongest": 1, "kinetic_energy_and_motion": "O 66%, Al 32%; stretches Al–O antisymmetrically"}], "optical_modes_by_where_symmetry_allows_them": {"Raman": "13A2", "Raman and infrared": "16A1 + 12B1 + 16B2"}, "mean_electronic_permittivity": 4.18}, "ground_state": {"method": "r²SCAN", "program": "dft", "energy_above_hull_meV_per_atom": 73, "magnetic_order": "none"}, "notes_on_the_results": {"notes": ["The line at 168 cm⁻¹ is 79% as strong as the strongest, so the calculation's error could make them change places.", "In the vibration at 373 cm⁻¹, with the largest move of an atom taken as 0.1 Å, the first-order changes of length include −0.07 to +0.07 Å for Sc–O (2.04 to 2.38 Å long, and changing most at 2.10).", "For the three strongest lines, the sites with at least 15% of the kinetic energy are: O4 (78%) in the B1 line at 373 cm⁻¹; O2 (58%) and Sc1 (21%) in the A1 line at 168 cm⁻¹; O4 (85%) in the B2 line at 470 cm⁻¹. An element's sites are numbered in the structure's order.", "Polar modes are given at their transverse frequencies, with only the Raman area that is scattered within about 15 cm⁻¹ of those. Their longitudinal and oblique waves scatter at other frequencies, up to 848 cm⁻¹, and are left out of the lines, the total and the shares.", "The remaining notes are on the crystal's structure and ground state.", "The crystal lies 73 meV per atom above another structure of this formula, one from Alexandria in space group R-3."]}, "run_times": {"this_property": ["r²SCAN DFPT Γ-point phonons, permittivity and Born charges with their ground state (20 atoms, 48 k-points, further k-points of its own for the field's response): 32 s on 16 vCPUs (AMD EPYC).", "r²SCAN DFPT Raman tensors and χ⁽²⁾ with their ground state (20 atoms, 3×3×3 k-mesh, 36-point k-mesh for the density and further k-points of its own for the field's response): 66 s on 16 vCPUs (Intel Xeon).", "Together these used 26 vCPU-minutes."]}}